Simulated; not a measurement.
{"title": "Electromigration: the electrons' wind on dissolved Ta as it jumps into a vacancy of Cu", "method": "Plane-wave PAW DFT, at 570 eV with a Fermi–Dirac smearing of 0.1 eV and no spin–orbit coupling, in a cell of 64 sites at the cold lattice. r²SCAN relaxed this named jump's ends, from shaken starts, and its path, by a nudged elastic band of five images, and searched its start and top for lower electronic states. Other routes through the crystal weren't searched here. On a spline through that band, and with no further relaxation, 9 images (half of them by symmetry) gave self-consistent Hamiltonians on 5×5×5 k-points, which the program projected on s, p and d orbitals on 2×2×2. The highest energy is that of a parabola through the top three. The wind is from our own script, and not from that program. It sets each Hamiltonian into the infinite crystal, solves for the scattered waves at the Fermi level (broadened by 0.06 eV) to all orders, fills them as a current would with one relaxation time for all, and sums their work on the atom and its yielding neighbours. Between images it interpolates the Hamiltonians by a cubic, and takes more points of that wherever the force peaks. PBEsol, RPBE and LAK take the same path, scaled to each one's own volume of the crystal, and start from the same spin state. This is a jump in the bulk, whereas atoms in a thin line mostly move along its boundaries and faces. LAK's energies aren't given.", "our tests": "From cells of 64 sites to ones of 108 or 125, r²SCAN's K changed by 1 to 11% for the own atoms of Al, Cu and Mo, by 9 µΩ·cm (over half of a value near zero) for Rh's, and by 40% for Ni in NiAl. From about 100 sites to twice as many, it changed by 7% for that jump and by 4% for one of Al in CuAl2. Twice as many images changed it by 2% or less for Mn in Cu and Nb in Al3Nb, by 3 and 12 µΩ·cm (17% and nearly all, of values near zero) for Ir in IrAl and Rh in RhSi, and by 6 to 48% for Co in Cu, Rh, Ir, W and Co2Si, whose electronic state seems to switch on the way. A band of 11 images changed it by at most 5% in five crooked jumps, and twice the broadening raised Mo's by 11%. On unrelaxed jumps in PBEsol, a rough second route through the program's own linear response gave the force at the top within about 15% in Cu and Al and 35% in Mo. The single relaxation time is untested, and matters most where electrons and holes nearly cancel.", "lab check": "This method missed its lab check. Against 14 firmly measured effective charges times resistivities, nearly all in noble or simple metals, the main method had the wrong sign in 1 (sodium, whose cold cell distorted), and erred by a factor of 1.7 on average, with a wrong sign counted as tenfold. Against 14 less certain ones it had the wrong sign in 4, and the factor was 3.3. In transition metals its sign was wrong in 3 of 4. Most measurements include the direct force, and laboratories differ severalfold. We found none for Ru, Mo, Rh, Ir, W or a compound.", "host": {"formula": "Cu", "structure": "fcc", "space group": "Fm-3m (225)", "a, b and c in r²SCAN, Å": [3.576, 3.576, 3.576]}, "jump": {"sites": "from the Cu site to another", "length, Å": 2.53, "in units of a, b and c": [0.0, 0.5, 0.5]}, "result": {"about": "K is the current's work over the whole jump, divided by the jump's length, the charge e and the current density. It's negative where the atom is pushed along the electrons' flow, towards the anode, and K over the metal's resistivity is the wind's part of this jump's effective charge Z*. The field's direct force isn't in it. An element's measured Z* combines all the jumps that carry it through the crystal, and a solute's also has the flow of vacancies around it.", "the wind's coefficient K, in µΩ·cm, for a current along the jump": {"r²SCAN": -574, "PBEsol": -579, "RPBE": -618, "LAK": -570}, "K with the Fermi level 0.05 eV lower and higher, in r²SCAN": [-542, -607], "direction": "As calculated, with the current along the jump, the wind pushes it along the electrons' flow in each method, and their range is 8% of their mean. This record's doubts may reach the sign too.", "the size of its mean force at 10 MA/cm², in r²SCAN, eV/µm": 0.57, "the highest energy over the start, with no current, eV": {"r²SCAN": 0.55, "PBEsol": 0.54, "RPBE": 0.56}, "rates": {"about": "The common logarithm of (kT/h) exp(−E/kT), per second, for this jump once the vacancy is there, with the highest energy as E. The prefactor is assumed, so it may be a power of ten or two off. In our tests, larger cells changed such barriers by up to 7%, or by up to about 2.5 powers of ten at 105 °C.", "105 °C": {"r²SCAN": 5.6, "PBEsol": 5.7, "RPBE": 5.4}, "400 °C": {"r²SCAN": 9.0, "PBEsol": 9.1, "RPBE": 9.0}}}, "along the path, in r²SCAN": {"the atom's progress along the jump at each image, Å": [0.19, 0.38, 0.64, 0.95, 1.26, 1.58, 1.89, 2.15, 2.34], "energy at each image, eV": [0.0, 0.07, 0.25, 0.47, 0.55, 0.47, 0.25, 0.07, 0.0], "K in each stretch between images, µΩ·cm": [-722, -687, -660, -644, -641, -661, -687, -725], "its nearest atoms in r²SCAN, Å": {"at the start": ["4 Cu at 2.54", "2 Cu at 2.57", "4 Cu at 2.63", "1 Cu at 2.69"], "at the top": ["4 Cu at 2.45", "4 Cu at 2.76"]}, "the whole defect's resistivity, µΩ·cm per at.%": {"by our script, with Ziman's formula, along the jump": {"at the start": 15.4, "at the middle image": 10.0}, "at the start, as a mean over directions": {"by that formula": 16.2, "by the program's own solver, in r²SCAN": 15.8}}}, "doubts": ["Some of these results are doubtful; see the notes after them."], "series": ["The electrons' wind on dissolved Ta in conductors for wiring", "The electrons' wind on atoms that jump 2.53 Å into a vacancy of Cu"], "structures, in r²SCAN": {"crystal": {"primitive vectors, Å": [[0.0, 1.7879, 1.7879], [1.7879, 0.0, 1.7879], [1.7879, 1.7879, 0.0]], "atoms, Å": ["Cu 0 0 0"], "supercell, in primitive vectors": [[4, 0, 0], [0, 4, 0], [0, 0, 4]]}, "the jump's two sites, Å": [[0.0, 0.0, 0.0], [0.0, 1.7879, 1.7879]], "the atom and its nearest at the start, from its first site": ["Ta 0.001 0.131 0.132", "Cu 1.878 1.834 0.006", "Cu 1.877 0.005 1.836", "Cu -1.876 1.835 0.007", "Cu -1.877 0.005 1.836", "Cu 0.001 1.831 -1.8", "Cu 0 -1.8 1.833", "Cu 1.796 -1.79 0.013", "Cu -1.796 -1.79 0.014", "Cu -1.796 0.014 -1.789", "Cu 1.796 0.012 -1.79", "Cu 0 -1.771 -1.771", "Cu -0.001 0.036 3.509", "Cu 0 3.51 0.033", "Cu 3.597 -0.004 -0.003", "Cu -3.597 -0.002 -0.002", "Cu 0 0.01 -3.57", "Cu 0 -3.572 0.011"], "the atom and its nearest at the top, from its first site": ["Ta 0 0.894 0.894", "Cu 2.035 -0.075 1.865", "Cu 2.036 1.864 -0.076", "Cu -2.036 -0.076 1.864", "Cu -2.035 1.863 -0.077", "Cu 0.002 1.778 -1.716", "Cu -0.001 0.01 3.504", "Cu 0.001 -1.717 1.781", "Cu -0.001 3.505 0.007", "Cu -1.734 -1.703 0.036", "Cu -1.734 0.035 -1.704", "Cu 1.734 3.492 1.752", "Cu 1.734 1.753 3.492", "Cu -1.734 1.753 3.492", "Cu -1.735 3.492 1.752", "Cu 1.735 0.035 -1.704", "Cu 1.735 -1.704 0.036", "Cu 0 3.538 3.538", "Cu 0 -1.75 -1.75"]}, "notes_on_the_results": {"doubts": ["Even the cell's outer half moves by 0.06 Å (rms), so the strain fills the cell. "]}, "run_times": ["r²SCAN relaxation of the perfect crystal (1 atoms): 4 s on 8 vCPUs (AMD EPYC).", "r²SCAN relaxations and nudged elastic band in the DFT code (63 atoms): 1,736 s on 16 vCPUs (AMD EPYC).", "r²SCAN single points along a jump, with their models in local orbitals, in the DFT code (63 atoms): 801 s on 16 vCPUs (Intel Xeon 6975P-C).", "PBEsol stresses of the perfect crystal, for its volume, in the DFT code (1 atoms): 5 s on 8 vCPUs (AMD EPYC).", "PBEsol single points along a jump, with their models in local orbitals, in the DFT code (63 atoms): 663 s on 16 vCPUs (Intel Xeon 6975P-C).", "RPBE stresses of the perfect crystal, for its volume, in the DFT code (1 atoms): 6 s on 8 vCPUs (AMD EPYC).", "RPBE single points along a jump, with their models in local orbitals, in the DFT code (63 atoms): 449 s on 16 vCPUs (AMD EPYC).", "LAK stresses of the perfect crystal, for its volume, in the DFT code (1 atoms): 6 s on 8 vCPUs (AMD EPYC).", "LAK single points along a jump, with their models in local orbitals, in the DFT code (63 atoms): 745 s on 16 vCPUs (AMD EPYC).", "r²SCAN residual resistivity in the DFT code (63 atoms): 135 s on 16 vCPUs (AMD EPYC)."]}